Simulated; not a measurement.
{"material": "amorphous SiO₂/largely crystalline HfO₂ with an oxide layer of Nb", "family": "dipole layers between amorphous silica and largely crystalline hafnia", "design": {"dopant": "Nb", "codopant": null, "share": 50}, "added_cations_1e14_per_cm2": {"Nb": 7.26}, "method": "Learned potentials made this structure. NEP89 quenched the two films, and PET-MAD relaxed them, and then, with every mass set to 25 u, melted the middle of the stack at 5000 K, held it at 3200 K for 4.5 ps, cooled it to 1400 K in 9 ps and then to 100 K, and relaxed it. r²SCAN at 500 eV (PAW, Γ point, dipole correction) then relaxed it for up to 12 steps, towards 0.12 eV/Å. Atoms tagged 0 stayed where the potentials put them, and those tagged 2 moved as one body. The undoped stacks' and crystalline oxides' values were calculated beforehand in the DFT code, with the same PAW files. A threshold shift is the vacuum step of a blank, which is the same stack with a layer of HfO₂, less this stack's.", "check_against_measurements": "This method missed its check: for six elements, differences between mean shifts were 0.32 V off, where 0.25 was allowed and predicting no change gives 0.44. That supports a large change's direction, and not its size. The other quantities are unchecked. No measured shift was compared for Nb.", "limits": "There is no silicon channel, gate metal or fixed charge, and the layer was put at the interface by hand. The potentials have no explicit long-range electrostatics. PET-MAD's energies favour large dipoles more than r²SCAN's do, so it probably exaggerates differences between layers. The slab's free faces can set its gap. The melt's height is fixed by an assumed volume for each oxide, which the added thickness mostly repeats.", "note": "This is one small glass. Its step scatters from glass to glass by 0.6 to 1.2 V, depending on the layer, so only the mean of many is a prediction. A state's shares are as the DFT code divides it among the atoms, and another division would give other shares.", "zero_of_the_shifts": "The blank only adds HfO₂ to HfO₂, which should shift nothing, yet its vacuum step lies 0.26 ± 0.05 V from that of the stack with no layer, for an unknown cause. So the zero of these shifts is unsure by about that much, and those from the blank were mostly more negative than the measured ones. This layer's mean shift is negative from the blank and positive from the stack with no layer, so the calculation doesn't show which way it moves a threshold.", "threshold_shift_of_all_cells_V": {"mean": -0.194, "standard_error": 0.054, "cells": 128, "mean_from_the_stack_with_no_layer": 0.071}, "r2SCAN": {"vacuum_step_hafnia_less_silica_eV": -1.268, "slab_gap_eV": 3.227, "highest_filled_state_shares": {"Si": 0.0, "O": 0.95, "Hf": 0.05, "Nb": 0.0}, "lowest_empty_state_shares": {"Si": 0.01, "O": 0.33, "Hf": 0.02, "Nb": 0.63}, "threshold_shift_V": -0.212, "largest_force_left_eV_per_angstrom": 0.087, "dopants": {"Nb": {"effective_coordination_number": 4.86, "oxygen_bond_angstrom": 1.929, "share_of_its_oxygens_on_Si": 0.26, "share_of_its_oxygens_on_Hf": 0.55}}, "Si_O_Si_bridges": 43, "oxygens_on_one_Si": 10, "O_O_bonds": 0}, "structure_from_the_learned_potentials": {"cell_angstrom": [10.5, 10.5, 30.0], "elements": "Si O Si O O O O O O Si O O Si O O O Si O O O Si O O O Si O O O O O Si O Si Si Si Si Si Si O O O O O Si Si O O O Si O O Si O Si Si O O Si O Si O O O O Si O O O O O Si O O Hf O O O O O O O O Hf Hf O Hf O O Hf O O O O O O O O O Hf Hf Hf Hf Hf Hf Hf O Hf O O O O O Hf Hf Hf Hf O O O Hf O O O Hf O O O Hf O O O O O Hf Hf O O O O Hf O Hf O O O O O O O O Nb Nb Nb O O O O Nb O O Nb Nb Nb O O Nb O O O O O O", "tags": "0010100110000100011111110000010100001110001101101101011001100100011011102112212211121121212121122212121112211112112122112222112222121221121212211111111111111111111111111111", "positions_angstrom": [[4.132, 8.754, 6.044], [2.688, 8.373, 5.342], [7.348, 7.931, 14.27], [7.721, 10.191, 6.405], [5.71, 7.991, 14.397], [3.812, 10.216, 6.652], [1.936, 1.716, 6.162], [4.032, 3.125, 10.212], [1.63, 9.073, 12.175], [5.612, 3.394, 6.756], [0.353, 2.418, 8.252], [10.269, 0.332, 6.758], [8.254, 7.881, 8.58], [9.468, 2.458, 10.452], [8.756, 3.938, 8.015], [3.432, 5.638, 8.462], [9.342, 2.672, 8.846], [1.559, 2.932, 10.317], [10.147, 4.71, 10.947], [6.417, 2.048, 10.713], [3.091, 8.424, 11.772], [6.074, 4.642, 10.635], [7.611, 0.959, 13.101], [1.267, 6.262, 9.833], [0.407, 1.832, 6.714], [3.043, 1.366, 8.432], [9.001, 9.326, 8.562], [4.945, 4.82, 6.333], [0.233, 7.231, 5.664], [1.533, 5.667, 12.414], [9.237, 6.753, 6.102], [3.21, 7.821, 10.254], [8.638, 3.799, 6.388], [2.546, 6.866, 9.087], [3.883, 5.871, 6.907], [1.753, 7.31, 6.19], [0.522, 6.032, 11.219], [6.51, 1.88, 12.366], [2.999, 0.916, 10.981], [9.83, 2.774, 5.887], [2.514, 5.866, 6.012], [5.71, 3.415, 8.36], [10.324, 0.214, 13.535], [1.286, 10.043, 13.471], [7.04, 8.724, 6.186], [6.851, 3.403, 12.883], [7.758, 8.15, 12.716], [8.46, 1.379, 8.368], [5.599, 3.257, 9.944], [8.294, 8.812, 15.229], [4.424, 7.41, 6.932], [8.388, 7.163, 11.601], [5.634, 8.903, 5.382], [6.579, 4.81, 12.148], [0.226, 3.219, 11.161], [9.16, 6.843, 7.725], [8.917, 5.226, 5.674], [2.857, 2.081, 9.897], [7.891, 7.441, 10.086], [3.354, 1.25, 6.863], [6.888, 8.104, 7.708], [9.996, 7.223, 11.604], [7.098, 3.296, 6.091], [4.581, 2.198, 6.352], [8.854, 0.055, 7.518], [2.566, 0.576, 13.51], [5.453, 5.522, 13.087], [1.863, 7.658, 7.809], [7.892, 5.71, 12.12], [3.407, 7.359, 12.955], [3.737, 0.55, 12.366], [8.114, 7.74, 5.439], [9.178, 1.56, 24.603], [3.722, 1.917, 18.304], [7.785, 4.913, 20.96], [6.369, 1.557, 24.654], [9.179, 5.062, 24.601], [7.775, 8.527, 21.089], [1.439, 3.308, 22.842], [3.934, 8.558, 24.605], [1.34, 3.941, 15.723], [3.4, 3.0, 19.997], [10.49, 6.824, 19.003], [10.473, 10.307, 24.23], [3.854, 5.658, 18.4], [5.191, 3.381, 20.844], [3.929, 1.565, 24.599], [5.616, 3.198, 18.82], [7.806, 1.559, 23.131], [5.442, 1.491, 21.172], [3.97, 6.808, 22.645], [8.532, 7.369, 18.953], [9.185, 8.56, 24.604], [3.456, 0.253, 19.634], [3.784, 3.536, 16.982], [3.926, 5.062, 24.605], [6.368, 5.058, 24.655], [3.964, 3.315, 22.645], [6.995, 6.77, 20.263], [5.223, 6.809, 24.23], [4.976, 10.096, 20.725], [2.558, 5.06, 23.129], [9.165, 3.374, 20.486], [8.786, 10.131, 20.31], [3.73, 6.703, 20.202], [6.689, 3.309, 22.841], [10.476, 6.809, 24.226], [0.22, 0.417, 19.694], [10.467, 8.498, 20.21], [8.29, 1.552, 20.965], [9.137, 5.593, 17.048], [9.215, 3.308, 22.647], [8.23, 7.451, 16.915], [1.599, 4.013, 19.624], [7.806, 5.059, 23.13], [1.69, 9.479, 19.689], [9.218, 10.307, 22.646], [1.119, 5.059, 24.652], [0.512, 2.77, 20.606], [8.518, 4.643, 15.505], [1.119, 1.558, 24.658], [6.375, 8.56, 24.656], [6.692, 10.308, 22.838], [5.218, 3.309, 24.228], [6.613, 6.058, 18.268], [5.089, 0.729, 17.452], [6.694, 6.81, 22.844], [5.226, 10.307, 24.229], [1.442, 10.309, 22.842], [3.969, 10.306, 22.647], [10.319, 5.13, 19.995], [9.219, 6.81, 22.644], [1.798, 10.052, 17.637], [2.561, 8.56, 23.13], [2.555, 1.559, 23.131], [5.301, 5.467, 20.673], [2.481, 5.276, 20.96], [1.445, 6.811, 22.836], [7.506, 0.795, 16.0], [10.469, 3.308, 24.231], [8.752, 10.496, 18.267], [7.81, 8.559, 23.132], [1.126, 8.557, 24.653], [2.904, 8.559, 21.028], [9.042, 2.774, 14.774], [4.992, 1.459, 12.808], [2.683, 7.149, 16.191], [1.396, 9.157, 14.853], [6.793, 4.0, 16.323], [4.24, 9.541, 12.039], [4.455, 6.522, 14.255], [10.424, 1.35, 17.978], [2.71, 5.112, 16.592], [6.672, 10.342, 19.57], [4.769, 5.719, 16.01], [6.609, 8.688, 17.265], [10.288, 7.918, 17.078], [1.076, 4.485, 13.913], [10.021, 5.337, 14.231], [1.674, 2.279, 18.144], [1.5, 8.526, 16.594], [8.858, 0.969, 14.666], [5.591, 4.69, 17.556], [7.612, 6.455, 15.054], [10.202, 0.847, 16.207], [6.799, 10.461, 17.602], [1.343, 5.281, 17.93], [9.316, 2.737, 18.446], [5.327, 8.034, 20.189], [1.936, 7.698, 18.734], [0.614, 3.024, 12.733], [2.883, 5.251, 14.514]]}, "structure_after_r2SCAN": {"cell_angstrom": [10.5, 10.5, 30.0], "elements": "Si O Si O O O O O O Si O O Si O O O Si O O O Si O O O Si O O O O O Si O Si Si Si Si Si Si O O O O O Si Si O O O Si O O Si O Si Si O O Si O Si O O O O Si O O O O O Si O O Hf O O O O O O O O Hf Hf O Hf O O Hf O O O O O O O O O Hf Hf Hf Hf Hf Hf Hf O Hf O O O O O Hf Hf Hf Hf O O O Hf O O O Hf O O O Hf O O O O O Hf Hf O O O O Hf O Hf O O O O O O O O Nb Nb Nb O O O O Nb O O Nb Nb Nb O O Nb O O O O O O", "tags": "0010100110000100011111110000010100001110001101101101011001100100011011102112212211121121212121122212121112211112112122112222112222121221121212211111111111111111111111111111", "positions_angstrom": [[4.132, 8.754, 6.044], [2.688, 8.373, 5.342], [7.394, 7.851, 14.238], [7.721, 10.191, 6.405], [5.769, 8.024, 14.454], [3.812, 10.216, 6.652], [1.936, 1.716, 6.162], [4.032, 3.142, 10.212], [1.743, 9.016, 12.047], [5.612, 3.394, 6.756], [0.353, 2.418, 8.252], [10.269, 0.332, 6.758], [8.254, 7.881, 8.58], [9.462, 2.455, 10.447], [8.756, 3.938, 8.015], [3.432, 5.638, 8.462], [9.342, 2.672, 8.846], [1.57, 2.863, 10.29], [10.21, 4.684, 10.905], [6.43, 2.079, 10.7], [3.219, 8.389, 11.693], [6.059, 4.658, 10.635], [7.711, 0.959, 12.974], [1.261, 6.345, 9.86], [0.407, 1.832, 6.714], [3.043, 1.366, 8.432], [9.001, 9.326, 8.562], [4.945, 4.82, 6.333], [0.233, 7.231, 5.664], [1.63, 5.582, 12.362], [9.237, 6.753, 6.102], [3.334, 7.795, 10.183], [8.638, 3.799, 6.388], [2.546, 6.866, 9.087], [3.883, 5.871, 6.907], [1.753, 7.31, 6.19], [0.562, 6.004, 11.244], [6.566, 1.888, 12.34], [3.093, 0.903, 10.985], [9.83, 2.774, 5.887], [2.514, 5.866, 6.012], [5.71, 3.415, 8.36], [10.434, 0.093, 13.371], [1.391, 9.92, 13.376], [7.04, 8.724, 6.186], [6.853, 3.419, 12.9], [7.722, 8.102, 12.668], [8.46, 1.379, 8.368], [5.596, 3.277, 9.941], [8.479, 8.593, 15.165], [4.424, 7.41, 6.932], [8.418, 7.114, 11.597], [5.634, 8.903, 5.382], [6.569, 4.83, 12.145], [0.251, 3.181, 11.133], [9.16, 6.843, 7.725], [8.917, 5.226, 5.674], [2.893, 2.059, 9.903], [7.941, 7.406, 10.08], [3.354, 1.25, 6.863], [6.888, 8.104, 7.708], [10.024, 7.168, 11.681], [7.098, 3.296, 6.091], [4.581, 2.198, 6.352], [8.854, 0.055, 7.518], [2.679, 0.438, 13.499], [5.487, 5.595, 13.062], [1.863, 7.658, 7.809], [7.943, 5.641, 12.09], [3.498, 7.352, 12.9], [3.844, 0.493, 12.349], [8.114, 7.74, 5.439], [9.42, 1.428, 24.428], [3.968, 1.76, 18.14], [8.022, 4.773, 20.789], [6.611, 1.426, 24.478], [9.421, 4.931, 24.426], [8.02, 8.388, 20.903], [1.681, 3.177, 22.666], [4.176, 8.427, 24.429], [1.543, 3.745, 15.612], [3.603, 2.812, 19.863], [10.776, 6.702, 18.943], [10.715, 10.175, 24.055], [4.039, 5.467, 18.249], [5.4, 3.236, 20.684], [4.171, 1.433, 24.424], [5.783, 3.011, 18.653], [8.049, 1.428, 22.955], [5.681, 1.343, 20.997], [4.212, 6.676, 22.469], [8.81, 7.121, 18.815], [9.427, 8.429, 24.428], [3.692, 0.096, 19.457], [3.969, 3.356, 16.81], [4.168, 4.931, 24.43], [6.61, 4.926, 24.479], [4.206, 3.184, 22.469], [7.23, 6.62, 20.104], [5.465, 6.677, 24.055], [5.212, 9.947, 20.558], [2.8, 4.928, 22.953], [9.413, 3.241, 20.326], [9.016, 10.018, 20.145], [3.954, 6.575, 20.027], [6.931, 3.178, 22.665], [10.718, 6.677, 24.05], [0.439, 0.277, 19.53], [10.731, 8.369, 20.096], [8.521, 1.424, 20.798], [9.16, 5.303, 16.749], [9.457, 3.176, 22.471], [8.434, 7.183, 16.796], [1.839, 3.847, 19.456], [8.048, 4.928, 22.954], [1.927, 9.372, 19.528], [9.46, 10.176, 22.471], [1.362, 4.928, 24.476], [0.752, 2.616, 20.442], [8.481, 4.5, 15.176], [1.361, 1.426, 24.482], [6.618, 8.429, 24.48], [6.935, 10.176, 22.663], [5.461, 3.178, 24.053], [6.83, 5.903, 18.098], [5.312, 0.532, 17.296], [6.936, 6.679, 22.668], [5.468, 10.176, 24.053], [1.684, 10.178, 22.666], [4.211, 10.174, 22.472], [10.569, 4.973, 19.861], [9.461, 6.679, 22.468], [1.92, 9.906, 17.457], [2.804, 8.429, 22.955], [2.797, 1.428, 22.956], [5.535, 5.314, 20.487], [2.718, 5.143, 20.78], [1.687, 6.679, 22.661], [7.699, 0.599, 15.821], [10.711, 3.176, 24.055], [8.986, 10.342, 18.09], [8.053, 8.428, 22.956], [1.368, 8.426, 24.478], [3.15, 8.43, 20.86], [9.177, 2.677, 14.572], [5.073, 1.421, 12.82], [3.025, 7.119, 16.017], [1.452, 8.98, 14.726], [6.887, 3.756, 16.166], [4.368, 9.506, 11.96], [4.49, 6.588, 14.289], [10.64, 1.221, 17.8], [2.916, 4.926, 16.452], [6.91, 10.204, 19.415], [4.945, 5.523, 15.882], [6.833, 8.478, 17.202], [10.534, 7.602, 16.952], [1.183, 4.379, 13.855], [10.152, 5.26, 14.162], [1.904, 2.119, 17.992], [1.691, 8.349, 16.454], [9.006, 0.878, 14.498], [5.779, 4.531, 17.416], [7.591, 6.324, 14.882], [10.373, 0.785, 16.021], [7.026, 10.259, 17.45], [1.543, 5.161, 17.778], [9.538, 2.593, 18.295], [5.566, 7.883, 20.02], [2.206, 7.583, 18.584], [0.652, 2.938, 12.683], [2.951, 5.229, 14.448]]}, "run_times": ["melt and quench of 2 cells with the learned potential PET-MAD, 64 runs (172 atoms): 2,460 to 5,323 s each on 4 vCPUs (AMD EPYC, Intel Xeon).", "r²SCAN relaxation, 128 runs (172 atoms): 103 to 619 s each on 16 vCPUs (AMD EPYC, Intel Xeon).", "HSE06 single point, 4 runs (172 atoms): 422 to 573 s each on 16 vCPUs (AMD EPYC)."]}